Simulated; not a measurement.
{"formula": "Hf2Co4P3", "space_group": "P-62m", "property": "Bader charges", "method": {"name": "r²SCAN, with Bader's analysis of the density", "program": "our DFT code", "known_error": "In our tests on over 100 crystals, our DFT code's and VASP's mean charges of an element differed by 0.01 e in the median, and by about 0.3 e at most, in perchlorates, where our DFT code's match a calculation with all the electrons."}, "notes": ["Sites are numbered by element in the order of the structure's list, and are given only where an element's atoms differ by 0.05 e or more.", "A Bader charge is not an oxidation state: in a salt it's usually smaller, and in an alloy it also counts how the atoms share the space.", "Our own script averages the atoms' charges, and gives any maximum of the density on a bond between two like atoms of a non-metal or metalloid to those atoms.", "Electrons between the atoms, as in an electride, count as an atom's unless the density has a maximum there.", "The values leave out spin–orbit coupling.", "The remaining notes are on the crystal's structure and ground state.", "r²SCAN can give a metal moments that are too large, or that the real one lacks, and can choose the wrong order."], "caution": "The crystal's structure or ground state is in some doubt; see the notes after the results.", "values": {"mean_charges_e": {"Hf": 1.77, "Co": -0.15, "P": -0.99}, "charges_of_unlike_sites_e": {"Hf1": 1.8, "Hf2": 1.71, "Hf3": 1.82, "Co1": -0.73, "Co2": -0.13, "Co3": -0.07, "Co4": -0.13, "P1": -0.9, "P2": -0.98, "P3": -1.04}, "mean_basin_volumes_Å3": {"Hf": 12.2, "Co": 11.0, "P": 14.6}}, "structure": {"cell": {"a": 11.957, "c": 3.622}, "sites": [["Hf", "2c", "1/3", "2/3", 0], ["Hf", "3f", 0.4434, 0, 0], ["Hf", "3g", 0.8254, 0, 0.5], ["Co", "1a", 0, 0, 0], ["Co", "3g", 0.2781, 0, 0.5], ["Co", "6j", 0.1798, 0.3727, 0], ["Co", "6k", 0.127, 0.6439, 0.5], ["P", "3f", 0.1753, 0, 0], ["P", "3f", 0.6551, 0, 0], ["P", "6k", 0.1737, 0.482, 0.5]], "relaxed_in": "r²SCAN", "starting_structure": "a calculated one from the Materials Project"}, "ground_state": {"method": "r²SCAN", "program": "our DFT code", "energy_above_hull_meV_per_atom": 0, "magnetic_order": "ferromagnetic", "kind_of_order_is_decided_in_this_method": false}, "notes_on_the_results": {"notes": ["The remaining notes are on the crystal's structure and ground state.", "The magnetic order is undecided, since the lowest states are too close to rank with confidence."]}, "run_times": {"this_property": ["Our DFT code, r²SCAN single point with Bader charges (36 atoms, 504 k-points, spin-polarised): 9.2 min on 16 vCPUs (AMD EPYC)."]}}